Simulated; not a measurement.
{"property": "how strain changes a hop's barrier", "host": "SiGe ordered as zinc blende", "formula": "SiGe", "defect": "an interstitial vanadium", "symbol": "V_i", "method": "Plane-wave PAW DFT, in a supercell of 256 sites with one k-point away from Γ, Gaussian smearing of 0.01 eV and no symmetry, at 0 K and without vibrations, dispersion or spin–orbit coupling. The starts are the lowest form and the highest saddle of the lowest path for long-range travel that a search with elastic bands had found in r²SCAN, without strain and with an older build. r²SCAN relaxed the atoms to 0.005 eV/Å without strain, and to 0.01 at each strain of the series. The saddle, to twice those forces, came from a minimum-mode search that tested its curvature and order once but not its ends, and was mostly followed by relaxations across that mode and our own Newton steps along it. HSE06 and PBEsol each moved the atoms again, without strain. Each method has its own lattice and elastic constants, and its cutoff's middle is 450 eV in r²SCAN, 390 eV in HSE06 and 390 eV in PBEsol. Each relaxed cell was searched for lower electronic states, with an open shell's net spin held. A strained one starts from the unstrained structure and magnetic order, so another form may come lower under strain. Dipoles come from the stress less the perfect supercell's, averaged over the defect's own symmetry.", "known_error": "This kind missed its check against measurements. The main methods missed five measured migration volumes, all small, by 93% of their mean size on average. Only one was in a host with a gap, germanium, where r²SCAN has the right sign but over twice the size. No saddle's anisotropy was checked. A migration volume can depend on the supercell's size, mostly in oxides and Ge. In r²SCAN a larger supercell changed 13 of 77 migration volumes by over 10% and 0.5 Å³, with a median of 19% among those. Ten of them were among the 32 in oxides, and two among the five in Ge.", "definitions": "Strain and stress are positive in tension. The conventional cell's a lies along x and its b in the plane of x and y, and tensors are listed as xx, yy, zz, yz, xz and xy. The elastic dipole is minus the formation energy's slope in the strain, with the atoms' chemical potentials fixed. The relaxation volume is that energy's slope in the pressure, where 1 Å³ is 6.24 meV/GPa. It's the crystal's change of volume at a fixed number of sites. An atom's listed neighbours are only its nearest, and may leave out bonds that are over about a tenth longer. The barrier is the saddle's energy over the lowest form's, which needn't lie beside it, and leaves out the defect's formation. The migration dipole is the saddle's less the mean over the lowest form's orientations, and a positive migration volume means that pressure raises the barrier. Under biaxial strain the crystal is a film on the named plane with a free face, and under uniaxial stress a bar along the named direction with free sides, both by linear elasticity. Slopes are for the printed orientation under each equivalent plane or direction. The series takes at each sign the one that lowers the energy most, as if the defect could turn, and does so for the form and the saddle separately, so it gives the easiest copy of this hop, which needn't be enough for long-range travel. The barrier's slopes hold only while a strain splits the lowest form's orientations by less than kT.", "notes": ["By the search, a change of spin on the way could lower the barrier.", "This charge needn't be the stable one at a given Fermi level."], "host_crystal": {"space_group": "F-43m", "a_b_c_Å": {"r²SCAN": [5.547, 5.547, 5.547], "HSE06": [5.551, 5.551, 5.551], "PBEsol": [5.54, 5.54, 5.54]}, "volume_per_atom_Å3": {"r²SCAN": 21.33, "HSE06": 21.38, "PBEsol": 21.25}, "bulk_modulus_GPa": {"r²SCAN": 84, "HSE06": 85, "PBEsol": 81}, "elastic_constants_in_r²SCAN_GPa": {"C11": 149, "C12": 52, "C44": 77}, "band_gap_eV": {"r²SCAN": 0.77, "HSE06": 1.1, "PBEsol": 0.46}, "gap_under_pressure_meV_per_GPa": {"r²SCAN": -17.5, "HSE06": -17.6, "PBEsol": -19.4}}, "lowest_form": {"charge": 0, "net_spin_μB": 1, "structure_in_r²SCAN": {"point_group_within_0.04_Å": "3m", "in_words": "One V lies between the sites, with 4 Si at 2.42 to 2.51 Å and 6 Ge at 2.78 to 2.85 Å. The largest moments, in μB, are 0.83 on V.", "nearest_atoms_Å": ["V 0.00 0.00 0.00", "Si -1.41 1.41 -1.37", "Si -1.41 -1.37 1.41", "Si 1.36 1.41 1.41", "Si 1.45 -1.45 -1.45", "Ge 0.02 -2.78 -0.02", "Ge 2.78 -0.02 -0.02", "Ge 0.02 -0.02 -2.78", "Ge -2.85 0.00 0.00", "Ge 0.00 2.85 0.00", "Ge 0.00 0.00 2.85"]}, "Bader_charges_and_volumes_in_r²SCAN": "V +0.78 e and 12.4 Å³; the perfect host's Ge -0.35 e and 23.4 Å³; the perfect host's Si +0.35 e and 19.2 Å³", "elastic_dipole_eV": {"r²SCAN": [2.1, 2.1, 2.1, 0.6, -0.6, -0.6], "HSE06": [1.9, 1.9, 1.9, 0.7, -0.7, -0.7], "PBEsol": [0.9, 0.9, 0.9, 0.4, -0.4, -0.4]}, "relaxation_volume_Å3": {"r²SCAN": 3.9, "HSE06": 3.6, "PBEsol": 1.8}}, "saddle": {"charge": 0, "net_spin_μB": 1, "structure_in_r²SCAN": {"point_group_within_0.04_Å": "1", "in_words": "One V lies between the sites, with 1 Ge at 2.38 Å, 3 Si at 2.39 to 2.48 Å and 2 Ge at 2.54 to 2.58 Å. The largest moments, in μB, are 0.90 on V.", "nearest_atoms_Å": ["V 0.00 0.00 0.00", "Ge 2.26 0.60 -0.47", "Si 0.68 -1.02 -2.05", "Si -2.07 -0.90 0.83", "Si 0.76 2.13 1.01", "Ge -0.58 0.64 2.38", "Ge -0.65 -2.43 -0.58"]}, "Bader_charges_and_volumes_in_r²SCAN": "V +0.78 e and 13.0 Å³", "elastic_dipole_eV": {"r²SCAN": [8.5, 9.5, 7.7, 2.2, 2.4, 0.8], "HSE06": [8.4, 9.0, 7.7, 2.7, 1.7, 0.6], "PBEsol": [7.8, 7.4, 7.2, 0.9, 1.4, 0.0]}, "relaxation_volume_Å3": {"r²SCAN": 16.3, "HSE06": 15.7, "PBEsol": 14.8}}, "hop": {"largest_moves_between_its_ends": "V by (1.4, -1.4, 1.4) Å", "barrier_eV": {"r²SCAN": 1.33, "HSE06": 1.28, "PBEsol": 1.54}, "migration_dipole_eV": {"r²SCAN": [6.5, 7.4, 5.6, 2.2, 2.4, 0.8], "HSE06": [6.4, 7.1, 5.7, 2.7, 1.7, 0.6], "PBEsol": [6.9, 6.5, 6.3, 0.9, 1.4, 0.0]}, "migration_volume_Å3": {"r²SCAN": 12.4, "HSE06": 12.0, "PBEsol": 13.0}, "slopes_of_the_barrier": {"meV_per_%_of_biaxial_strain": {"(0 0 1)": {"r²SCAN": -99, "HSE06": -94, "PBEsol": -87}, "(0 1 0)": {"r²SCAN": -69, "HSE06": -72, "PBEsol": -83}, "(1 0 0)": {"r²SCAN": -85, "HSE06": -82, "PBEsol": -75}}, "meV_per_%_of_strain_under_uniaxial_stress": {"[1 1 0]": {"r²SCAN": -56, "HSE06": -51, "PBEsol": -41}, "[1 -1 0]": {"r²SCAN": -40, "HSE06": -39, "PBEsol": -42}, "[1 0 -1]": {"r²SCAN": -8, "HSE06": -17, "PBEsol": -25}, "[0 1 1]": {"r²SCAN": -64, "HSE06": -68, "PBEsol": -45}, "[0 1 -1]": {"r²SCAN": -18, "HSE06": -11, "PBEsol": -27}, "[1 0 1]": {"r²SCAN": -58, "HSE06": -52, "PBEsol": -55}}}, "classical_rates_with_an_assumed_prefactor_of_1e13_per_s": {"at_400_°C": {"log10_of_hops_per_s": {"r²SCAN": 3.1, "HSE06": 3.4, "PBEsol": 1.5}, "factor_at_1_GPa_of_pressure": {"r²SCAN": 0.26, "HSE06": 0.27, "PBEsol": 0.25}, "range_of_the_methods_in_decades": 2.0}, "at_1000_°C": {"log10_of_hops_per_s": {"r²SCAN": 7.7, "HSE06": 7.9, "PBEsol": 6.9}, "factor_at_1_GPa_of_pressure": {"r²SCAN": 0.5, "HSE06": 0.5, "PBEsol": 0.48}, "range_of_the_methods_in_decades": 1.0}}}, "agreement_of_the_methods": "Each of the defect's volumes and slopes has 3 methods. Of the 12 that aren't close to zero, they agree on every sign, and their range is a median 15% of the largest size.", "series_in_r²SCAN": {"hydrostatic_pressure": {"volume_change_%": [-1.5, 0.0, 1.5], "pressure_GPa": [1.31, 0.0, -1.22], "lowest_form": {"change_in_formation_energy_meV": [32, 0, -30], "mean_distance_from_V_to_its_4_nearest_Si_Å": [2.435, 2.443, 2.452]}, "saddle": {"change_in_formation_energy_meV": [130, 0, -126], "mean_distance_from_V_to_its_3_nearest_Ge_Å": [2.488, 2.501, 2.514]}, "barrier_eV": [1.426, 1.328, 1.231]}, "biaxial_strain_on_(0 0 1)_unless_another_is_named": {"strain_%": [-2.0, -1.0, 0.0, 1.0, 2.0], "stress_GPa": [-3.53, -1.7, 0.0, 1.59, 3.07], "volume_change_per_unit_strain": 1.3, "lowest_form": {"change_in_formation_energy_meV": [17, 18, 0, -34, -79], "mean_distance_from_V_to_its_4_nearest_Si_Å": [2.429, 2.436, 2.443, 2.45, 2.458]}, "saddle": {"plane": ["(0 1 0)", "(0 1 0)", null, "(0 0 1)", "(0 0 1)"], "change_in_formation_energy_meV": [154, 85, 0, -131, -272], "mean_distance_from_V_to_its_3_nearest_Ge_Å": [2.482, 2.491, 2.501, 2.513, 2.526]}, "barrier_eV": [1.465, 1.394, 1.328, 1.231, 1.135]}, "uniaxial_stress_along_[1 1 0]_unless_another_is_named": {"strain_%": [-1.0, 0.0, 1.0], "stress_GPa": [-1.63, 0.0, 1.55], "volume_change_per_unit_strain": 0.63, "lowest_form": {"direction": ["[1 1 0]", null, "[1 -1 0]"], "change_in_formation_energy_meV": [3, 0, -26], "mean_distance_from_V_to_its_4_nearest_Si_Å": [2.441, 2.443, 2.449]}, "saddle": {"direction": ["[1 0 -1]", null, "[0 1 1]"], "change_in_formation_energy_meV": [13, 0, -80], "mean_distance_from_V_to_its_3_nearest_Ge_Å": [2.495, 2.501, 2.508]}, "barrier_eV": [1.337, 1.328, 1.274]}}, "run_times": ["r²SCAN relaxation and search for lower states of the perfect supercell, in the DFT code (256 atoms): 131 s on 32 vCPUs (AMD EPYC).", "r²SCAN relaxation and search for lower states, in the DFT code (257 atoms): 973 s on 32 vCPUs (AMD EPYC 9755).", "r²SCAN relaxations and searches for lower states under strain of the perfect supercell, in the DFT code, 7 runs (256 atoms): 213 to 448 s each on 32 vCPUs (AMD EPYC).", "r²SCAN relaxations and searches for lower states under strain, in the DFT code (257 atoms): 8,326 s on 32 vCPUs (AMD EPYC 9755).", "r²SCAN saddle search and search for lower states, in the DFT code (257 atoms): 12,899 s on 32 vCPUs (AMD EPYC 9755).", "r²SCAN saddle searches and searches for lower states under strain, in the DFT code (257 atoms): 23,777 s on 32 vCPUs (AMD EPYC).", "HSE06 relaxation and search for lower states of the perfect supercell, in the DFT code (256 atoms): 55 s on one H200.", "HSE06 relaxation and search for lower states, in the DFT code (257 atoms): 107 s on one H100.", "HSE06 saddle search and search for lower states, in the DFT code (257 atoms): 362 s on one H100.", "PBEsol relaxation and search for lower states of the perfect supercell, in the DFT code (256 atoms): 169 s on 16 vCPUs (AMD EPYC).", "PBEsol relaxation and search for lower states, in the DFT code (257 atoms): 525 s on 16 vCPUs (Intel Xeon).", "PBEsol saddle search and search for lower states, in the DFT code (257 atoms): 2,369 s on 16 vCPUs (AMD EPYC 9755)."]}